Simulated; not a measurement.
{"formula": "Ni5Te", "space_group": "P-62m", "property": "orbital make-up of the electronic states", "method": {"name": "r²SCAN, with Löwdin's projections of the states", "program": "our DFT code", "known_error": "In our tests on 61 crystals, our DFT code and VASP agreed within 0.05 eV on a centre and 1 point on a share nine times in ten, but another choice of orbitals often changes a share by 10 to 60% of itself, and typically moves a centre by 0.1 eV, or by 0.3 for an early metal's d and 0.7 for a metal's p."}, "notes": ["Our DFT code projects the states on free atoms' orbitals, made orthogonal by Löwdin's method, and our own script averages over energy, so counts and shares are approximate.", "A shell's centre is the mean energy of the middle 80% of its filled states, over all its element's atoms, and its marks are the means around their 10% and 90% points. Its count includes its share of the bonds, so a formally empty shell has one too.", "Energies are from the Fermi level, and states are counted down to −12 eV, or −17 for Te 5s and Te 5p. A shell may have gaps between its marks, so its centre is a mean and needn't be a level. Weight in a distant band can pull a mark far out, and the centre too.", "Densities of states are of both spins, and are converged to about 5%, except beside narrow peaks and in dips. Those at the Fermi level are averaged over about 0.1 eV, so beside a steep edge they take in its tail.", "The rest of the states lies in shells that aren't named, such as most elements' outer s, or in no orbital, as between the atoms. Most metals' empty p shells aren't projected on, so their neighbours' counts and shares take in part of that weight.", "These states are calculated without spin–orbit coupling, which would split Te 5p."], "caution": "The crystal's structure or ground state is in some doubt; see the notes after the results.", "values": {"filled_shells": {"Ni 3d": {"electrons_per_atom": 8.9, "centre_eV": -1.93, "lower_mark_eV": -3.7, "upper_mark_eV": -0.5}, "Te 5s": {"electrons_per_atom": 1.7, "centre_eV": -13.8, "lower_mark_eV": -14.5, "upper_mark_eV": -7.1}, "Te 5p": {"electrons_per_atom": 4.1, "centre_eV": -6.48, "lower_mark_eV": -8.2, "upper_mark_eV": -2.8}}, "states_at_the_fermi_level_per_eV_per_atom": 0.92, "mean_states_per_eV_per_atom_in_ranges_from_the_fermi_level": {"−1.5 to 0 eV": 2.01, "−0.3 to 0 eV": 1.12, "0 to 0.3 eV": 0.83, "0 to 1.5 eV": 0.51}, "shares_at_the_fermi_level_percent": {"Ni 3d": 88, "Te 5p": 4, "Te 5s": 2, "the rest": 6}, "states_at_the_fermi_level_per_eV_per_atom_of_its_element": {"Ni 3d": 0.97, "Te 5s": 0.1, "Te 5p": 0.24}}, "structure": {"cell": {"a": 4.435, "c": 4.198}, "sites": [["Ni", "2c", "1/3", "2/3", 0], ["Ni", "3g", 0.3464, 0, 0.5], ["Te", "1a", 0, 0, 0]], "relaxed_in": "r²SCAN", "starting_structure": "a calculated one from the Alexandria database"}, "ground_state": {"method": "r²SCAN", "program": "our DFT code", "energy_above_hull_meV_per_atom": 152, "magnetic_order": "antiferromagnetic", "kind_of_order_is_decided_in_this_method": false}, "notes_on_the_results": {"notes": ["Within 1.5 eV of the Fermi level the density of states, per eV and atom and averaged over about 0.1 eV, is highest (2.63) at −1.05 eV. Within 1.5 eV of the Fermi level it is lowest (0.20) at the upper end of that range.", "The remaining notes are on the crystal's structure and ground state.", "The magnetic order is undecided, since the lowest states are too close to rank with confidence. DFT often gives a metal weak moments that the real one lacks, so this one's may not be real."]}, "run_times": {"this_property": ["Our DFT code, r²SCAN single point with density of states (12 atoms, 405 k-points, 2,312-point k-mesh for the density of states, spin-polarised): 73 s on 16 vCPUs (Intel Xeon)."]}}